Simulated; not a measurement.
{"formula": "SrPb2I6", "space_group": "C2/m", "property": "refractive index and optical absorption", "method": {"name": "r²SCAN+rVV10 by independent particles, moved to HSE06's gap, without excitons, local fields, phonons or spin–orbit coupling", "program": "dft", "known_error": "In our tests on 54 crystals with direct gaps over 1.2 eV, it missed the refractive index measured below the gap by 3% on average, while Abbe numbers were about a quarter too high, and absorption near the edge was often only half the measured."}, "notes": ["Local fields would lower the index and the absorption most for light polarised perpendicular to its layers. In our tests on four layered semiconductors, that index less the one within the layers was 0.2 to 0.6 too high, so a large birefringence may be half the real one, and a small one many times too small or of the wrong sign. If p, d or f levels of Pb and I form a band edge, spin–orbit coupling mixes them, which can brighten a weak or forbidden transition, though not one that parity forbids, and can shrink the spread between polarisations.", "The onsets share the error of HSE06's gap. In our tests on 56 compounds of Tl, Pb or Bi, HSE06 without spin–orbit coupling missed the measured gap by 0.5 eV on average, and was usually too wide.", "If this is a halide perovskite, its gap with the coupling is far too narrow: in our tests by 0.5 eV with germanium, and in static cubic cells by 1.1 to 2.1 with tin and 1.5 with lead.", "Coordinates of k are in the reciprocal axes of the conventional cell.", "The remaining notes are on the crystal's structure and ground state.", "Without spin–orbit coupling, the gap in r²SCAN+rVV10 of a halide of Tl or Pb is typically about 10% too narrow.", "With spin–orbit coupling a gap in r²SCAN+rVV10 is usually too narrow, so it needn't be nearer the real one than the gap without."], "caution": "Some of these results are doubtful; see the notes after them.", "values": {"refractive_index_at_long_wavelengths": 2.25, "electronic_permittivity": 5.07, "refractive_index_at_589_nm": 2.39, "refractive_index_at_589_nm_by_polarisation": {"at 37° from c": 2.36, "at 46° from a": 2.4, "along b": 2.42}, "birefringence_at_long_wavelengths": 0.047, "birefringence_at_589_nm": 0.061, "abbe_number": 12, "onset_of_direct_absorption_at_1_per_μm_eV": 3.5, "onset_above_band_gap_eV": 0.09, "onset_of_direct_absorption_at_10_per_μm_eV": 4.03, "direct_absorption_at_589_nm_per_μm": 0, "efficiency_of_an_ideal_solar_cell_0.5_μm_thick_by_direct_absorption_percent": 1.2}, "structure": {"cell": {"a": 19.399, "b": 4.63, "c": 8.84, "beta": 99.12}, "sites": [["Sr", "2a", 0, 0, 0], ["Pb", "4i", 0.3324, 0, 0.6629], ["I", "4i", 0.171, 0, 0.0819], ["I", "4i", 0.1636, 0, 0.5928], ["I", "4i", 0.501, 0, 0.7398]], "relaxed_in": "r²SCAN+rVV10", "starting_structure": "a calculated one from the Alexandria database"}, "ground_state": {"method": "r²SCAN+rVV10", "program": "dft", "energy_above_hull_meV_per_atom": 6, "magnetic_order": "none"}, "notes_on_the_results": {"notes": ["Every transition is moved up by 0.37 eV, which makes the least direct gap 3.47 eV, as in HSE06. The band gap in HSE06 is 3.41 eV, and without phonons nothing is absorbed between the two.", "The transition across r²SCAN+rVV10's least direct gap, at the zone-boundary point k = (1, 0, −0.5), is weak: its Kane energy 2|p|²/m is 0.85 eV, as a mean over polarisations. The first transition at that point whose mean Kane energy is 1 eV or more lies 0.61 eV higher.", "Some polarisation reaches 1 per μm at 3.47 eV, and at 3.81 eV all of them do, a spread of 0.35 eV. The first polarisation lies at 14° from c and the last along b, 90° apart.", "Up to 10 eV, the mean ε₂, smoothed by 0.1 eV, has peaks of 13 at 4.8 eV and 4.2 at 8.0 eV.", "Spin–orbit coupling, which is left out, narrows the least direct gap by 0.80 eV, and may move the onsets by as much. The Abbe number would be lower, with the edge so near to blue light. A solar cell's efficiency could be far from this one."]}, "run_times": {"this_property": ["HSE06 single point with band energies (9 atoms, 15 k-points, bands at 8 k-points): 25 s on 16 vCPUs (Intel Xeon).", "r²SCAN+rVV10 single point with independent-particle optics (9 atoms, 48 k-points, 140 bands, k·p interpolation between the k-points): 2.9 min on 4 vCPUs (Intel Xeon).", "r²SCAN+rVV10 single point with independent-particle optics (9 atoms, 48 k-points, 1 k-point for the optics, 30 empty bands): 79 s on 4 vCPUs (Intel Xeon).", "Together these used 24 vCPU-minutes."]}}